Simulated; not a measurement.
{"formula": "SbAsTeSe2", "space_group": "R3m", "property": "point defect", "of": {"defect": "Co on As's site"}, "method": {"name": "HSE06 supercell at one k-point, with the atoms held where r²SCAN+rVV10 left them after a search in PBEsol, and corrected for its size", "program": "VASP 6.6.1, with our DFT code for the band gap and the permittivities, and pydefect 0.10.1 for the correction", "known_error": "Twelve levels of V to Ni in five semiconductors, none an oxide or halide, lay 0.2 eV too near the valence band on average and up to 0.75."}, "notes": ["Where Co has a partly filled d or f shell, its levels are less sure, since its structures and spins come from semilocal functionals, and a hybrid too can misplace such a shell.", "An electron that might trap itself beside it wasn't sought. Only the nearest neighbours are listed, so longer bonds may be left out.", "The remaining notes are on the crystal's structure and ground state.", "The ground state's two gaps alone don't show whether spin–orbit coupling has inverted the bands.", "Without spin–orbit coupling, a narrow gap in r²SCAN+rVV10 of a compound of Sb, Te, Hg or Tl can be too wide as well as too narrow.", "With spin–orbit coupling a gap in r²SCAN+rVV10 is usually too narrow, unless the bands are inverted, so it needn't be nearer the real one than the gap without."], "caution": "Some of these results are doubtful; see the notes after them.", "values": {"host_band_gap_eV": 0.48, "stable_charges": [0, -1], "further_charges_may_be_stable": true, "transition_levels": [{"charges": "0/-1", "above_valence_band_eV": null, "below_conduction_band_eV": null}]}, "structure": {"cell": {"a": 3.994, "c": 29.117}, "sites": [["Sb", "3a", 0, 0, 0], ["As", "3a", 0, 0, 0.2115], ["Te", "3a", 0, 0, 0.8235], ["Se", "3a", 0, 0, 0.3875], ["Se", "3a", 0, 0, 0.6035]], "relaxed_in": "r²SCAN+rVV10", "starting_structure": "a calculated one, made by putting other elements into a structure from the Materials Project or the Crystallography Open Database and relaxing it with the learned potential PET-OMat"}, "ground_state": {"method": "r²SCAN+rVV10", "program": "our DFT code", "energy_above_hull_meV_per_atom": 6, "magnetic_order": "none"}, "notes_on_the_results": {"notes": ["Charges from +2 to −2 were calculated, in a supercell of 50 atoms whose images lie 10.6 Å apart. There, at one mean-value k-point, away from Γ, VASP relaxed 25 defect structures with PBEsol, and then, with r²SCAN+rVV10, the best at each charge that the defect held. A relaxation stops, often at its first step in the second functional, once it is predicted to gain under 4 meV more in the first or 8 meV in the second, and that gain is counted. One that runs out of steps may have up to 50 meV left. The size correction (after Kumagai and Oba) uses a static permittivity of 20 to over 200 by axis, from our DFT code's perturbation theory with r²SCAN. That functional gives this crystal a direct gap of only 0.30 eV, so the permittivity is a rough one, from a coarse k-mesh that avoids the points of high symmetry.", "VASP then ran HSE06 on two of the defect's structures and on the perfect cell, with the atoms held. Those are the states that were stable in r²SCAN or might become so, with any other spin that lay lowest in PBEsol but that neither of the two could hold, and the hybrid hasn't tested any other charge. The valence-band top is the perfect cell's highest level, moved by r²SCAN's step from its k-point to the true top, and the gap of 0.5 eV is HSE06's by our DFT code. These values leave out spin–orbit coupling, which narrows the ground state's gap by 0.13 eV.", "As the Fermi level rises through the gap, the defect's charge goes from 0 to −1. (0/−1) isn't settled: at a charge of 0, a further hole may well be held like the one before it, but this method can't show by how much. It isn't known whether the defect can turn positive.", "Counting from the valence-band top, the study from r²SCAN+rVV10's energies, in the same gap, has (0/−1) at 0.18 eV.", "At a charge of −1, with three unpaired electrons and 90% of the atoms' spin on one Co, it has 3 Se at 2.65 Å and 3 Te at 2.74 to 2.79 Å, where As had 3 Te at 2.80 Å and 3 Se at 2.87 Å.", "These further numbers aren't settled. By HSE06's own states, at 0 and −1, (0/−1) lies 0.54 eV inside the valence band.", "In r²SCAN another spin lay about as low at a charge of −1. The hybrid may not have been run with that spin, so such a charge may be more stable than it seems here."]}, "run_times": {"this_property": ["Our DFT code, r²SCAN single point, 2 runs (5 atoms): 6 s (100 k-points) and 8 s (392 k-points) on 4 vCPUs (AMD EPYC).", "Our DFT code, r²SCAN single point with band energies, 3 runs (5 atoms, 200 k-points): from 6 s (bands at 3 k-points) to 18 s (bands at 104 k-points) on 4 vCPUs (AMD EPYC), summing to 32 s.", "Our DFT code, HSE06 single point with band energies (5 atoms, 121 k-points, bands at 6 k-points): 71 s on 16 vCPUs (Intel Xeon).", "Our DFT code, r²SCAN single point with band energies (5 atoms, 169 k-points, bands at 4 k-points): 5 s on 4 vCPUs (AMD EPYC 9R45).", "Our DFT code, r²SCAN DFPT permittivity and Born charges with their ground state (5 atoms, 100 k-points): 3.9 min on 4 vCPUs (AMD EPYC 9R45).", "Our DFT code, r²SCAN DFPT Γ-point phonons with their ground state (5 atoms, 100 k-points): 17 min on 4 vCPUs (Intel Xeon Platinum 8375C).", "pydefect, finite-size charge corrections, 25 runs: 2 to 4 s each on 4 vCPUs, summing to 70 s.", "Its runs, timed or not, include those on the perfect crystal, and the semilocal search for the defect's structures."]}}